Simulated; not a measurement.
{"series": "Responses to fields and strains: HfO2 with 2 X on cation sites and 2 anion vacancies, in a cell of 32 formula units, as a (001) film at -2% strain", "what_changes": "the element X", "about": "These values are gathered from the members' own records, and the series may have further members that aren't given here. A pair of members is compared in the methods that have both. The methods disagree on it if two put it in opposite orders, each by more than any stated margin, and it's otherwise too close to tell if one is within that margin. Signs are counted likewise. A percentage is null where the mean size is within the margin. Agreement between methods doesn't show that they're right.", "quantities": [{"quantity": "the polar phase's static permittivity normal to the film", "methods_and_checks": ["DFT, for one domain at 0 K, from structures that the learned potential PET-MAD proposed. Each functional has its own relaxations. Against measurements, the static permittivity of stress-free cells in r²SCAN+rVV10 had errors of −31 to +145% (8 values) in HfO2 and its alloys and −11 to +27% (6 values) in ZrO2 and its alloys."], "members": [{"member": "Sr", "r²SCAN+rVV10": 22.0, "r²SCAN": 22.3, "PBEsol": 22.8, "LDA": 21.9}, {"member": "Mg", "r²SCAN+rVV10": 23.6, "r²SCAN": 23.1, "PBEsol": 24.5, "LDA": 24.8}, {"member": "Ca", "r²SCAN+rVV10": 21.5, "r²SCAN": 21.8, "PBEsol": 22.4, "LDA": 21.7}, {"member": "Ba", "r²SCAN+rVV10": 22.7, "r²SCAN": 23.1, "PBEsol": 23.6, "LDA": 22.5}], "agreement": {"margin": 0.2, "all methods": {"on_each_member's_sign": {"agree": 4, "disagree": 0}, "on_each_pair's_order": {"agree": 4, "disagree": 0, "too_close_to_tell": 2}}, "r²SCAN against r²SCAN+rVV10": {"on_each_member's_sign": {"agree": 4, "disagree": 0}, "on_each_pair's_order": {"agree": 5, "disagree": 0, "too_close_to_tell": 1}, "mean_difference": 0.125, "mean_absolute_difference_in_changes_between_members_as_percent_of_their_mean_size": 38.6}, "PBEsol against r²SCAN+rVV10": {"on_each_member's_sign": {"agree": 4, "disagree": 0}, "on_each_pair's_order": {"agree": 6, "disagree": 0}, "mean_difference": 0.875, "mean_absolute_difference_as_percent_of_the_mean_size": 3.9, "mean_absolute_difference_in_changes_between_members_as_percent_of_their_mean_size": 4.3}, "LDA against r²SCAN+rVV10": {"on_each_member's_sign": {"agree": 4, "disagree": 0}, "on_each_pair's_order": {"agree": 5, "disagree": 0, "too_close_to_tell": 1}, "mean_difference": 0.275, "mean_absolute_difference_as_percent_of_the_mean_size": 1.9, "mean_absolute_difference_in_changes_between_members_as_percent_of_their_mean_size": 64.3}}}, {"quantity": "the polar phase's e33, in C/m²", "methods_and_checks": ["DFT, for one domain at 0 K, from structures that the learned potential PET-MAD proposed. Each functional has its own relaxations. Signs are for an axis along the polarisation, as counted from the fluorite structure. This quantity wasn't checked against measurements in HfO2 or ZrO2."], "members": [{"member": "Sr", "r²SCAN": -0.76, "PBEsol": -0.87, "LDA": -1.12}, {"member": "Mg", "r²SCAN": -0.09, "PBEsol": -0.1, "LDA": -0.11}, {"member": "Ca", "r²SCAN": -0.52, "PBEsol": -0.61, "LDA": -0.79}, {"member": "Ba", "r²SCAN": -0.77, "PBEsol": -0.93, "LDA": -1.17}]}, {"quantity": "the polar phase's d33 with its plane clamped, in pm/V", "methods_and_checks": ["DFT, for one domain at 0 K, from structures that the learned potential PET-MAD proposed. Each functional has its own relaxations. Signs are for an axis along the polarisation, as counted from the fluorite structure. This quantity wasn't checked against measurements in HfO2 or ZrO2."], "members": [{"member": "Sr", "r²SCAN": -1.96, "PBEsol": -2.35, "LDA": -2.89}, {"member": "Mg", "LDA": -0.05}, {"member": "Ca", "r²SCAN": -1.24, "PBEsol": -1.52, "LDA": -1.88}, {"member": "Ba", "r²SCAN": -2.1, "PBEsol": -2.64, "LDA": -3.2}]}, {"quantity": "the monoclinic phase's static permittivity normal to the film, with its long axis (when stress-free) along the film's normal and its twofold axis in the film's plane", "methods_and_checks": ["DFT, for one domain at 0 K, from structures that the learned potential PET-MAD proposed. Each functional has its own relaxations. Against measurements, the static permittivity of stress-free cells in r²SCAN+rVV10 had errors of −31 to +145% (8 values) in HfO2 and its alloys and −11 to +27% (6 values) in ZrO2 and its alloys."], "members": [{"member": "Sr", "r²SCAN+rVV10": 15.3, "r²SCAN": 15.5, "PBEsol": 15.8, "LDA": 15.1}, {"member": "Mg", "r²SCAN+rVV10": 14.3, "r²SCAN": 14.5, "PBEsol": 14.9, "LDA": 14.3}, {"member": "Ca", "r²SCAN+rVV10": 14.4, "r²SCAN": 14.7, "PBEsol": 15.0, "LDA": 14.3}, {"member": "Ba", "note": "In every method the monoclinic cell lies 34 to 36% of the way from the pure phase to the tetragonal phase, so its permittivity can be far from an undistorted one's.", "r²SCAN+rVV10": 17.8, "r²SCAN": 19.8, "PBEsol": 18.0, "LDA": 16.9}], "agreement": {"margin": 0.2, "all methods": {"on_each_member's_sign": {"agree": 4, "disagree": 0}, "on_each_pair's_order": {"agree": 5, "disagree": 0, "too_close_to_tell": 1}}, "r²SCAN against r²SCAN+rVV10": {"on_each_member's_sign": {"agree": 4, "disagree": 0}, "on_each_pair's_order": {"agree": 5, "disagree": 0, "too_close_to_tell": 1}, "mean_difference": 0.675, "mean_absolute_difference_as_percent_of_the_mean_size": 4.4, "mean_absolute_difference_in_changes_between_members_as_percent_of_their_mean_size": 48.2}, "PBEsol against r²SCAN+rVV10": {"on_each_member's_sign": {"agree": 4, "disagree": 0}, "on_each_pair's_order": {"agree": 5, "disagree": 0, "too_close_to_tell": 1}, "mean_difference": 0.475, "mean_absolute_difference_as_percent_of_the_mean_size": 3.1, "mean_absolute_difference_in_changes_between_members_as_percent_of_their_mean_size": 11.4}, "LDA against r²SCAN+rVV10": {"on_each_member's_sign": {"agree": 4, "disagree": 0}, "on_each_pair's_order": {"agree": 5, "disagree": 0, "too_close_to_tell": 1}, "mean_difference": -0.3, "mean_absolute_difference_as_percent_of_the_mean_size": 1.9, "mean_absolute_difference_in_changes_between_members_as_percent_of_their_mean_size": 24.6}}}, {"quantity": "the tetragonal phase's static permittivity normal to the film, with its fourfold axis along the film's normal", "methods_and_checks": ["DFT, for one domain at 0 K, from structures that the learned potential PET-MAD proposed. Each functional has its own relaxations. Against measurements, the static permittivity of stress-free cells in r²SCAN+rVV10 had errors of −31 to +145% (8 values) in HfO2 and its alloys and −11 to +27% (6 values) in ZrO2 and its alloys."], "members": [{"member": "Mg", "note": "In every method the tetragonal cell has distorted with the cell's own period, and only 53% of the Hf and Zr that could have eight bonds keep them. That can halve its permittivity.", "r²SCAN+rVV10": 19.2, "r²SCAN": 19.2, "PBEsol": 20.6, "LDA": 20.8}, {"member": "Ba", "note": "In every method the tetragonal cell has distorted with the cell's own period, and only 31 to 36% of the Hf and Zr that could have eight bonds keep them. That can halve its permittivity.", "r²SCAN+rVV10": 22.1, "r²SCAN": 22.3, "PBEsol": 23.7, "LDA": 23.0}], "agreement": {"margin": 0.2, "all methods": {"on_each_member's_sign": {"agree": 2, "disagree": 0}, "on_each_pair's_order": {"agree": 1, "disagree": 0}}, "r²SCAN against r²SCAN+rVV10": {"on_each_member's_sign": {"agree": 2, "disagree": 0}, "on_each_pair's_order": {"agree": 1, "disagree": 0}, "mean_difference": 0.1, "mean_absolute_difference_as_percent_of_the_mean_size": 0.5, "mean_absolute_difference_in_changes_between_members_as_percent_of_their_mean_size": 6.9}, "PBEsol against r²SCAN+rVV10": {"on_each_member's_sign": {"agree": 2, "disagree": 0}, "on_each_pair's_order": {"agree": 1, "disagree": 0}, "mean_difference": 1.5, "mean_absolute_difference_as_percent_of_the_mean_size": 7.3, "mean_absolute_difference_in_changes_between_members_as_percent_of_their_mean_size": 6.9}, "LDA against r²SCAN+rVV10": {"on_each_member's_sign": {"agree": 2, "disagree": 0}, "on_each_pair's_order": {"agree": 1, "disagree": 0}, "mean_difference": 1.25, "mean_absolute_difference_as_percent_of_the_mean_size": 6.1, "mean_absolute_difference_in_changes_between_members_as_percent_of_their_mean_size": 24.1}}}]}